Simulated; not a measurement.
{"material": "amorphous Hf₇₅Lu₂₅ oxide", "family": "amorphous high-κ oxides", "design": {"base": "Hf", "second": "Lu", "second_percent": 25, "third": null, "third_percent": 0, "fourth": null, "fourth_percent": 0, "nitrogen": 0}, "nominal_atomic_percent": {"Hf": 26.09, "Lu": 8.7, "O": 65.22}, "method": "One cell of this glass, which learned potentials quenched from the melt and DFT then relaxed. One cell's values scatter about the glass's. Springs kept the hot anions from pairing. So fast a quench leaves more disorder than a real glass has, and the composition may really crystallise or unmix. VASP then calculated the cells in r²SCAN+rVV10 at one k-point, without spin. A cell counts as relaxed if no force is over 0.15 eV/Å. A learned potential proposes how the ions follow a strain or a field, and directions in which it slides are pinned. That can leave one cell's modulus a fifth too high. The moduli are Voigt's averages, an upper bound. Neighbours are counted within 1.32 times the cation's usual distance to its three nearest anions, and their means are over the cations. The mean bond length averages each kind of bond's median. The formation energy is from the elements' crystals and molecules, whose runs had their own cutoff and k-meshes, with no correction. The electrons' responses are plain r²SCAN's. The spectrum is of independent electrons on a finer mesh, with the empty bands raised by HSE06's shift. Tauc's line is fitted where α is 30,000 to 200,000 per cm, and no gap is given where it ends well below the cells' lowest transitions. The index is at 633 nm, from ε∞ in a finite field, with that spectrum's dispersion.", "check_against_measurements": {"summary": "Against measurements on dense films and bulk glasses of oxides and oxynitrides, this method's mean error, and its root-mean-square error in a change, were: density 1% low and 5% (45 cases); Young's modulus 18% low and 21% (29 cases); index 1% high and 3% (34 cases); dielectric constant κ 3% low and 37% (76 cases); Tauc gap 13% low and 23% (31 cases, and 1 with no value). Over amorphous materials of all sorts, they were 1% high and 2% for 50 bond lengths, and 1% high and 13% for 53 coordination numbers. No formation energy or thermal conductivity was compared.", "properties": {"density": {"bar": "met", "least_change_taken_as_resolved": "12%"}, "Young's modulus": {"bar": "missed, with an error in a change of 21% (23% among films), against a bar of 11% and 64% for predicting no change", "least_change_taken_as_resolved": "26%"}, "refractive index": {"bar": "missed, with an error in a change of 4.1% among films, against a bar of 3.5% and 19% for predicting no change", "least_change_taken_as_resolved": "7%"}, "dielectric constant κ": {"bar": "missed, with an error in a change of 37% (45% among films), against a bar of 15% and 90% for predicting no change", "least_change_taken_as_resolved": "57%"}, "Tauc gap": {"bar": "missed, with an error in a change of 23%, against a bar of 9% and 39% for predicting no change", "least_change_taken_as_resolved": "26%"}, "mean bond length": {"bar": "missed, with an error in a change of 2.7% among films, against a bar of 2% and 22% for predicting no change", "least_change_taken_as_resolved": "4%"}, "mean coordination number": {"bar": "missed, with an error in a change of 13% (15% among films), against a bar of 10% and 69% for predicting no change", "least_change_taken_as_resolved": "17%"}}}, "atoms_in_the_cell": {"Hf": 26, "Lu": 8, "O": 64}, "density_g_per_cm3": 9.574, "youngs_modulus_gpa": 147.888, "mean_coordination": 6.412, "mean_bond_length_angstrom": 2.138, "formation_energy_ev_per_atom": -3.756, "static_dielectric_constant": 18.743, "refractive_index": 2.074, "tauc_gap_ev": 5.492, "bulk_modulus_gpa": 120.053, "shear_modulus_gpa": 57.113, "electronic_dielectric_constant": 4.182, "hse06_gap_between_levels_at_gamma_ev": 5.502, "failures": [], "structure_from_the_learned_potential": {"cubic_cell_side_angstrom": 10.731, "positions_angstrom": {"Hf": [[2.818, 1.354, 0.624], [7.331, 7.774, 9.846], [9.413, 10.64, 0.774], [0.128, 6.006, 1.366], [4.633, 3.253, 8.283], [9.124, 5.011, 8.086], [3.103, 5.381, 3.925], [3.432, 4.964, 0.168], [8.278, 1.198, 3.576], [2.645, 2.098, 5.884], [5.085, 2.135, 3.742], [3.728, 9.427, 3.622], [5.902, 2.322, 0.525], [5.951, 10.435, 5.748], [1.491, 5.017, 7.272], [0.06, 7.744, 9.218], [4.157, 7.212, 8.66], [0.505, 10.301, 3.776], [4.514, 10.496, 8.842], [8.591, 8.08, 2.421], [8.073, 5.026, 0.276], [7.307, 3.751, 5.539], [6.284, 7.142, 5.476], [0.227, 3.229, 10.368], [10.214, 2.01, 6.123], [5.219, 6.884, 2.205]], "Lu": [[8.152, 1.69, 8.89], [10.648, 6.202, 4.889], [2.003, 8.343, 6.396], [9.346, 9.357, 6.62], [0.791, 0.303, 8.873], [6.265, 10.292, 1.552], [2.62, 8.683, 0.862], [0.344, 3.102, 3.13]], "O": [[10.049, 1.365, 10.19], [0.997, 7.486, 0.334], [4.756, 8.817, 1.773], [10.353, 9.248, 2.252], [2.354, 10.418, 2.264], [4.24, 1.065, 5.363], [5.838, 3.584, 6.78], [0.556, 3.952, 5.661], [6.258, 2.563, 9.27], [6.969, 1.395, 5.155], [4.93, 6.184, 4.285], [2.168, 9.803, 4.844], [3.341, 3.394, 4.306], [2.052, 6.809, 8.252], [10.48, 9.563, 10.195], [6.223, 3.725, 3.94], [6.873, 7.486, 3.315], [6.157, 0.021, 7.684], [9.141, 2.906, 4.404], [2.056, 6.265, 5.527], [3.789, 1.415, 7.953], [4.259, 2.054, 1.959], [8.841, 3.604, 9.707], [4.034, 3.045, 10.466], [4.896, 0.458, 0.019], [4.16, 5.144, 8.987], [1.509, 4.826, 0.225], [5.577, 8.599, 9.427], [7.612, 0.861, 0.136], [8.722, 3.188, 7.074], [3.741, 6.995, 0.01], [6.629, 4.046, 1.049], [1.355, 2.455, 1.423], [10.423, 6.237, 7.076], [6.75, 1.662, 2.358], [6.471, 6.621, 0.656], [1.749, 2.046, 9.748], [10.149, 5.852, 9.699], [8.965, 6.844, 0.81], [1.177, 5.219, 3.071], [3.508, 9.025, 7.844], [4.033, 5.173, 2.054], [9.843, 4.204, 1.307], [3.082, 7.541, 2.989], [0.561, 9.096, 7.722], [0.287, 3.857, 8.357], [1.099, 1.579, 4.454], [1.166, 1.334, 6.989], [9.741, 6.584, 3.084], [5.343, 10.665, 3.528], [9.471, 0.608, 7.56], [9.99, 1.124, 2.409], [2.581, 10.311, 10.143], [9.668, 0.255, 4.999], [4.774, 8.777, 5.258], [8.837, 8.19, 8.544], [7.543, 5.81, 9.147], [7.836, 5.684, 5.878], [7.369, 8.929, 5.779], [8.008, 10.061, 2.866], [5.4, 6.845, 7.188], [10.697, 8.451, 5.076], [7.898, 9.068, 0.612], [3.0, 3.751, 7.004]]}}, "structure_relaxed_by_dft": {"cubic_cell_side_angstrom": 10.701, "positions_angstrom": {"Hf": [[2.816, 1.36, 0.633], [7.324, 7.731, 9.811], [9.402, 10.583, 0.767], [0.111, 5.975, 1.344], [4.614, 3.251, 8.244], [9.111, 4.961, 8.1], [3.088, 5.349, 3.929], [3.427, 4.941, 0.17], [8.263, 1.188, 3.562], [2.655, 2.042, 5.865], [5.098, 2.13, 3.732], [3.724, 9.456, 3.622], [5.887, 2.318, 0.525], [5.937, 10.413, 5.744], [1.505, 5.002, 7.266], [0.086, 7.676, 9.15], [4.152, 7.208, 8.665], [0.501, 10.293, 3.749], [4.519, 10.461, 8.834], [8.571, 8.048, 2.413], [8.031, 4.989, 0.303], [7.304, 3.766, 5.497], [6.256, 7.144, 5.447], [0.226, 3.204, 10.345], [10.192, 2.02, 6.11], [5.168, 6.884, 2.19]], "Lu": [[8.102, 1.646, 8.849], [10.57, 6.168, 4.902], [2.047, 8.322, 6.338], [9.332, 9.325, 6.597], [0.804, 0.285, 8.85], [6.262, 10.228, 1.51], [2.558, 8.67, 0.894], [0.316, 3.122, 3.121]], "O": [[10.033, 1.339, 10.171], [0.997, 7.424, 0.306], [4.691, 8.818, 1.759], [10.359, 9.193, 2.228], [2.321, 10.435, 2.269], [4.238, 1.004, 5.313], [5.808, 3.598, 6.73], [0.504, 3.979, 5.661], [6.236, 2.586, 9.237], [6.933, 1.41, 5.124], [4.901, 6.18, 4.277], [2.159, 9.853, 4.847], [3.344, 3.367, 4.318], [2.049, 6.799, 8.248], [10.461, 9.495, 10.155], [6.212, 3.739, 3.902], [6.82, 7.52, 3.284], [6.19, 0.042, 7.685], [9.095, 2.911, 4.385], [2.051, 6.226, 5.538], [3.8, 1.389, 7.887], [4.247, 2.064, 1.961], [8.809, 3.565, 9.705], [4.021, 3.039, 10.43], [4.875, 0.474, 0.03], [4.107, 5.136, 8.935], [1.511, 4.79, 0.225], [5.572, 8.596, 9.435], [7.584, 0.828, 0.123], [8.672, 3.174, 7.054], [3.736, 6.981, 0.036], [6.543, 4.063, 1.062], [1.353, 2.452, 1.427], [10.398, 6.238, 7.128], [6.737, 1.657, 2.335], [6.437, 6.611, 0.652], [1.769, 2.048, 9.713], [10.127, 5.797, 9.719], [8.917, 6.803, 0.807], [1.173, 5.217, 3.061], [3.522, 9.006, 7.825], [3.985, 5.172, 2.066], [9.803, 4.168, 1.319], [3.054, 7.561, 3.023], [0.588, 9.063, 7.676], [0.277, 3.83, 8.335], [1.073, 1.601, 4.463], [1.161, 1.349, 6.985], [9.678, 6.531, 3.072], [5.392, 10.612, 3.514], [9.457, 0.598, 7.53], [9.986, 1.108, 2.406], [2.599, 10.271, 10.111], [9.627, 0.264, 4.978], [4.723, 8.764, 5.27], [8.819, 8.143, 8.505], [7.529, 5.767, 9.137], [7.834, 5.711, 5.78], [7.347, 8.914, 5.732], [8.036, 10.044, 2.807], [5.424, 6.858, 7.197], [10.672, 8.425, 5.035], [7.905, 9.016, 0.595], [2.97, 3.703, 6.984]]}}, "run_times": ["melt and quench on the learned potential PET-MAD-S 1.6 (with VASP's single points, to correct its pressure), 6 runs (98 to 103 atoms): 3,678 to 25,086 s each on 4 vCPUs (AMD EPYC, Intel Xeon).", "r²SCAN+rVV10 relaxation in VASP, 6 runs (98 to 103 atoms): 1,223 to 3,238 s each on 16 vCPUs (AMD EPYC).", "r²SCAN response to a field in VASP, 4 runs (98 to 103 atoms): 2,653 to 4,739 s each on 16 vCPUs (AMD EPYC).", "r²SCAN+rVV10 force constants in VASP, 4 runs (98 to 103 atoms): 686 to 1,700 s each on 16 vCPUs (AMD EPYC, Intel Xeon).", "r²SCAN+rVV10 elastic constants in VASP, 6 runs (98 to 103 atoms): 1,211 to 3,989 s each on 16 vCPUs (AMD EPYC, Intel Xeon).", "HSE06 levels in VASP, 4 runs (98 to 103 atoms): 312 to 524 s each on 16 vCPUs (AMD EPYC, Intel Xeon).", "r²SCAN optical spectrum in VASP, 4 runs (98 to 103 atoms): 653 to 1,371 s each on 16 vCPUs (AMD EPYC, Intel Xeon)."]}